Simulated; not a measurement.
{"formula": "Fe2Pd8Sb", "space_group": "C2/m", "property": "relaxed structure and formation energy", "method": {"name": "r²SCAN", "program": "dft", "known_error": "On magnetic metals in our tests, it missed measured formation enthalpies by 0.08 eV per atom and volumes by 2% on average. Its competing phases and elements may have used any of our builds. Put on one zero, their energies agreed within 0.13 meV per atom in nine of ten, but about one magnetic run in fifty ended in another state."}, "notes": ["A learned potential took the relaxation's first steps, and DFT finished it. No distortion of lower symmetry was looked for, except any that an order of spins or orbitals brings, so the crystal may be unstable against one.", "The values with spin–orbit coupling rest on a further run, with no atom moved and the spins started along c. All the others leave it out.", "The hull is built from a list of measured and predicted phases of these elements, in the same method. Most of those were relaxed by a learned potential and then loosely by DFT, which in a few left the potential's cell as it was.", "In our tests the cohesive energies of 22 transition metals missed by 0.4 eV per atom on average, and a compound carries its elements' errors in proportion.", "The states at the Fermi level are averaged over about 0.1 eV.", "A label such as Pd1 counts that element's sites, in the structure's order.", "Our list of phases has no other structure of this formula, so none was compared.", "r²SCAN puts the magnetic metals Cr, Fe and Co too low in energy beside many of their compounds, so one that has been made can seem unstable, most of all where that element is among its competing phases. In our tests, the formation energies of CoSb, Co₂P, Zr₂Co, HfCo₂, FeGe, FeSi and Cr₃Si lay about 0.1 to 0.2 eV per atom above measured ones, but those of Pt's alloys with Cr or Fe (CrPt₃, FePt, FePt₃ and Fe₃Pt) lay about as far below.", "r²SCAN can give a metal moments that are too large, or that the real one lacks, and can choose the wrong order."], "structure": {"cell": {"a": 13.874, "b": 4.041, "c": 6.157, "beta": 106.01}, "sites": [["Fe", "4i", 0.2795, 0, 0.3483], ["Pd", "4i", 0.1002, 0, 0.4665], ["Pd", "4i", 0.1803, 0, 0.9244], ["Pd", "4i", 0.3446, 0, 0.7786], ["Pd", "4i", 0.4563, 0, 0.2644], ["Sb", "2a", 0, 0, 0]], "relaxed_in": "r²SCAN", "before_relaxation": {"source": "a calculated one from the Alexandria database", "space_group": "C2/m", "cell": {"a": 14.069, "b": 4.032, "c": 6.196, "beta": 105.42}, "sites": [["Fe", "4i", 0.2783, 0, 0.3501], ["Pd", "4i", 0.0999, 0, 0.4651], ["Pd", "4i", 0.1812, 0, 0.9207], ["Pd", "4i", 0.3475, 0, 0.7846], ["Pd", "4i", 0.4559, 0, 0.266], ["Sb", "2a", 0, 0, 0]]}}, "values": {"formation_energy_eV_per_atom": -0.233, "energy_above_hull_meV_per_atom": 24, "cohesive_energy_eV_per_atom": 4.29, "band_gap_eV": 0.0, "states_at_fermi_level_per_eV_per_atom": 0.51, "unenhanced_sommerfeld_coefficient_mJ_per_K2_per_mol_of_atoms": 1.21, "density_g_per_cm3": 10.86, "volume_Å3_per_atom": 15.08, "magnetic_order": "ferromagnetic", "kind_of_order_is_decided_in_this_method": true, "net_moment_μB_per_formula_unit": 8.15, "formation_energy_with_spin_orbit_eV_per_atom": -0.228, "band_gap_with_spin_orbit_eV": 0.0, "states_at_fermi_level_with_spin_orbit_per_eV_per_atom": 0.52, "dimensions_of_bonding": 3, "is_polar": false, "nearest_neighbours_Å": {"Fe–Pd": 2.55, "Pd–Sb": 2.67}, "neighbours": {"Fe": "10 Pd at 2.55 to 2.78 Å and 2 Fe at 3.01 Å [cuboctahedron]", "Pd1": "3 Fe (2 at 2.67 and 1 at 2.78 Å), 8 Pd at 2.73 to 2.92 Å and 1 Sb at 2.82 Å [cuboctahedron]", "Pd2": "3 Fe (1 at 2.59 and 2 at 2.78 Å), 1 Sb at 2.67 Å and 8 Pd at 2.67 to 2.81 Å [cuboctahedron]", "Pd3": "3 Fe (1 at 2.55 and 2 at 2.63 Å), 7 Pd at 2.67 to 2.97 Å and 2 Sb at 2.99 Å", "Pd4": "1 Fe at 2.64 Å, 2 Sb at 2.76 Å and 9 Pd at 2.79 to 2.97 Å [cuboctahedron]", "Sb": "12 Pd at 2.67 to 2.99 Å [cuboctahedron]"}, "shortest_distances_of_other_pairs_Å": {"Fe–Sb": 3.88}, "lowest_mixture_of_other_formulas": [{"formula": "Pd20Sb7", "space_group": "R-3", "share_of_atoms": 0.351, "formation_energy_eV_per_atom": -0.439, "structure_is_from": "the Materials Project"}, {"formula": "FePd2", "space_group": "I4/mmm", "share_of_atoms": 0.338, "formation_energy_eV_per_atom": -0.161, "structure_is_from": "Alexandria"}, {"formula": "Fe2Pd7", "space_group": "Fmmm", "share_of_atoms": 0.312, "formation_energy_eV_per_atom": -0.157, "structure_is_by_analogy": true}], "energy_above_that_mixture_meV_per_atom": 24}, "notes_on_the_results": {"notes": ["The formation energy is relative to ferromagnetic bcc Fe, fcc Pd (ferromagnetic in r²SCAN, unlike the real metal; the moments lower that metal by about 10 meV per Pd atom) and rhombohedral Sb."]}, "run_times": {"relaxation_and_ground_state": ["The learned potential PET-OMat, first guess at the structure, which DFT may not use (11 atoms): 7 s on 4 vCPUs (Intel Xeon).", "r²SCAN single point, 2 runs (11 atoms): 19 s (72 k-points, spin-polarised) and 24 s (315 k-points, light settings) on 4 vCPUs (AMD EPYC).", "r²SCAN single point, 20 runs (spin-polarised): from 14 s (11 atoms, 315 k-points, light settings) to 1.7 min (44 atoms, 144 k-points) on 16 vCPUs (AMD EPYC), summing to 11 min.", "r²SCAN relaxation, 3 runs (spin-polarised): from 24 s (11 atoms, 243 k-points, 5 steps) to 2.4 min (44 atoms, 144 k-points, 4 steps) on 16 vCPUs (AMD EPYC), summing to 3.3 min.", "r²SCAN single point with band energies (11 atoms, 576 k-points, bands at 398 k-points, spin-polarised): 46 s on 16 vCPUs (AMD EPYC).", "r²SCAN single point with density of states (11 atoms, 135 k-points, 1,080-point k-mesh for the density of states, spin-polarised): 21 s on 16 vCPUs (AMD EPYC).", "r²SCAN+SOC single point with density of states (11 atoms, 135 k-points, 1,080-point k-mesh for the density of states): 81 s on 16 vCPUs (AMD EPYC).", "Together these used 4.5 vCPU-hours."]}}